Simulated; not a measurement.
{"formula": "TmCoIn5", "space_group": "P4/mmm", "property": "plasma frequency and Fermi velocity", "method": {"name": "r²SCAN", "program": "Our DFT code and BoltzTraP2 26.3.1", "known_error": "In our tests on 28 metals, its plasma frequencies missed the measured ones by 13% in the median and were mostly too high, most of all in the magnets Fe and FeSn, at 1.7 and 2.6 times the measured."}, "notes": ["BoltzTraP2 interpolated the bands from 858 irreducible k-points. The sums over the Fermi surface are at 300 K, without spin–orbit coupling. The plasma frequency is Drude's, unscreened. All electrons are taken to have one mean free path λ, which isn't calculated. Correlations that make electrons heavier are left out.", "The remaining notes are on the crystal's structure and ground state.", "Tm is calculated as trivalent, with its 4f electrons held in the core, so their moment and levels are left out. Its PAW file is pslibrary's, regenerated with an added f projector that was set by agreement with VASP.", "r²SCAN puts the magnetic metals Cr, Fe and Co too low in energy beside many of their compounds, so one that has been made can seem unstable, most of all where that element is among its competing phases."], "values": {"plasma_frequency_eV": 4.45, "rms_fermi_velocity_1e5_m_per_s": 7.15, "resistivity_times_mean_free_path_1e-16_ohm_m2": 18.6, "lowest_plasma_frequency_eV": 3.59, "highest_plasma_frequency_eV": 4.81, "resistivity_times_mean_free_path_along_best_axis_1e-16_ohm_m2": 16.1, "resistivity_times_mean_free_path_along_worst_axis_1e-16_ohm_m2": 26.7}, "structure": {"cell": {"a": 4.525, "c": 7.393}, "sites": [["Tm", "1a", 0, 0, 0], ["Co", "1b", 0, 0, 0.5], ["In", "1c", 0.5, 0.5, 0], ["In", "4i", 0, 0.5, 0.3058]], "relaxed_in": "r²SCAN", "starting_structure": "a calculated one from the Materials Project"}, "ground_state": {"method": "r²SCAN", "program": "our DFT code", "energy_above_hull_meV_per_atom": 1, "magnetic_order_without_4f_moments": "none"}, "notes_on_the_results": {"notes": ["The plasma frequency is 4.81 eV in the ab plane and 3.59 along c, with a root mean square of 4.45. On their own k-mesh, these sums have 0.32 states per eV and atom at the Fermi level.", "The resistivity times λ is 16.1 × 10⁻¹⁶ Ω m² in the ab plane and 26.7 along c, with a harmonic mean of 18.6."]}, "run_times": {"this_property": ["Our DFT code, r²SCAN single point with band energies, 2 runs (7 atoms, 294 k-points): 24 s (bands at 147 k-points) and 26 s (bands at 63 k-points) on 4 vCPUs (AMD EPYC).", "Our DFT code, r²SCAN single point with band energies, 5 runs (7 atoms, 294 k-points): from 9 s (bands at 320 k-points) to 20 s (bands at 858 k-points) on 16 vCPUs (AMD EPYC), summing to 71 s.", "BoltzTraP2, band interpolation and Boltzmann transport, 4 runs (7 atoms, 5 bands): from 7 s (63 irreducible k-points) to 11 s (858 irreducible k-points) on 4 vCPUs (AMD EPYC), summing to 35 s.", "Together these used 25 vCPU-minutes."]}}